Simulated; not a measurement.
{"formula": "Ba4Si2Te5Se3", "space_group": "P1", "property": "Seebeck coefficient against doping and temperature", "of": {"carriers": "holes"}, "method": {"name": "Boltzmann equation at a constant relaxation time, on HSE06's bands with spin–orbit coupling, as our own script fitted them to its levels and r²SCAN's", "program": "The DFT code and BoltzTraP2 26.3.1", "known_error": "In our only tests with gaps over 1 eV in r²SCAN, on three oxides and TiCoSb, whose gaps reach 2.2 eV, it fell short of all 14 measured coefficients, typically by a third. Our checks add no k-points between the lines that a note describes, so a value can occasionally be off by several times what they show, above all where many bands cross near an edge, as in a supercell."}, "notes": ["Each mass is that of one parabolic band with as many holes and the same conductivity or Seebeck coefficient.", "The values without an axis are for grains of all orientations side by side. In so low a symmetry the axes are the conductivity's principal ones, which are found anew at each doping and temperature.", "While one sign of carrier conducts, the coefficient depends on how the relaxation time changes with energy, and not on its length. The second set of values has scattering in proportion to the density of states, which in doped crystals missed measurements by more, nearly always falling short, and sometimes had the wrong sign.", "The highest power factor is sought among the dopings of 10¹⁷ to 10²¹ per cm³ that give the coefficient the carriers' own sign, and leave the Fermi level within 0.5 eV of the gap.", "Doping only moves the Fermi level in the static crystal's bands, which is crude at 10²¹ per cm³. Phonon drag and polarons are left out, and whether the crystal can be so doped or so heated isn't calculated.", "The remaining notes are on the crystal's structure and ground state.", "The gap in r²SCAN+rVV10 is typically 20 to 30% too narrow, by our tests.", "With spin–orbit coupling a gap in r²SCAN+rVV10 is usually too narrow, so it needn't be nearer the real one than the gap without."], "structure": {"cell": {"a": 7.277, "b": 7.364, "c": 9.447, "alpha": 71.27, "beta": 89.91, "gamma": 89.97}, "sites": [["Ba", "1a", 0, 0, 0], ["Ba", "1a", 0.0003, 0.9572, 0.5092], ["Ba", "1a", 0.4804, 0.4639, 0.3772], ["Ba", "1a", 0.4864, 0.4251, 0.9035], ["Si", "1a", 0.487, 0.0049, 0.7416], ["Si", "1a", 0.9902, 0.4149, 0.1545], ["Te", "1a", 0.4928, 0.8086, 0.5677], ["Te", "1a", 0.494, 0.8429, 0.0202], ["Te", "1a", 0.754, 0.2279, 0.6791], ["Te", "1a", 0.9918, 0.6124, 0.3273], ["Te", "1a", 0.9946, 0.5866, 0.8785], ["Se", "1a", 0.2387, 0.216, 0.2095], ["Se", "1a", 0.2412, 0.2033, 0.6866], ["Se", "1a", 0.7433, 0.2169, 0.2097]], "relaxed_in": "r²SCAN+rVV10", "starting_structure": "a guess, made by putting other elements into another crystal's structure, and relaxing or resizing it with learned potentials"}, "values": {"net_doping_per_cm3": [1e+18, 1e+19, 1e+20, 1e+21], "seebeck_coefficient_microvolt_per_K": {"300 K": [436, 246, 101, 20], "600 K": [551, 355, 178, 48], "900 K": [616, 419, 230, 78]}, "seebeck_coefficient_with_scattering_by_density_of_states_microvolt_per_K": {"300 K": [369, 179, 38, 1], "600 K": [468, 272, 97, 0], "900 K": [532, 335, 148, 10]}, "seebeck_coefficient_by_axis_microvolt_per_K": {"best conducting": {"300 K": [439, 249, 104, 21], "600 K": [556, 360, 184, 48], "900 K": [621, 424, 235, 75]}, "second": {"300 K": [432, 242, 97, 15], "600 K": [544, 348, 172, 49], "900 K": [612, 415, 227, 84]}, "third": {"300 K": [431, 240, 91, 15], "600 K": [533, 337, 156, 50], "900 K": [597, 400, 211, 87]}}, "conductivity_over_relaxation_time_1e18_per_ohm_m_s": {"300 K": [0.047, 0.46, 3.7, 18], "600 K": [0.036, 0.35, 3.1, 17], "900 K": [0.027, 0.27, 2.5, 15]}, "conductivity_over_relaxation_time_by_axis_1e18_per_ohm_m_s": {"best conducting": {"300 K": [0.092, 0.9, 7.5, 42], "600 K": [0.072, 0.71, 6.4, 37], "900 K": [0.056, 0.56, 5.2, 32]}, "second": {"300 K": [0.028, 0.27, 2.1, 9.3], "600 K": [0.021, 0.2, 1.7, 8.8], "900 K": [0.015, 0.15, 1.4, 8.1]}, "third": {"300 K": [0.021, 0.2, 1.6, 4.5], "600 K": [0.015, 0.14, 1.2, 4.6], "900 K": [0.01, 0.1, 0.89, 4.5]}}, "undoped_seebeck_coefficient_microvolt_per_K": {"900 K": -96}, "undoped_seebeck_coefficient_with_scattering_by_density_of_states_microvolt_per_K": {"900 K": 318}, "undoped_seebeck_coefficient_by_axis_microvolt_per_K": {"best conducting": {"900 K": 436}, "second": {"900 K": -890}, "third": {"900 K": 624}}, "undoped_conductivity_over_relaxation_time_1e18_per_ohm_m_s": {"900 K": 2.1e-05}, "undoped_conductivity_over_relaxation_time_by_axis_1e18_per_ohm_m_s": {"best conducting": {"900 K": 3e-05}, "second": {"900 K": 2.7e-05}, "third": {"900 K": 7e-06}}, "undoped_carriers_of_each_sign_per_cm3": {"900 K": 370000000000000.0}, "fermi_level_below_the_valence_band_top_eV": {"300 K": [-0.07, 0.0, 0.1, 0.31], "600 K": [-0.2, -0.08, 0.06, 0.29], "900 K": [-0.37, -0.19, 0.0, 0.27]}, "conductivity_mass_in_electron_masses": {"300 K": [0.6, 0.61, 0.76, 1.5], "600 K": [0.79, 0.8, 0.91, 1.7], "900 K": [1.0, 1.0, 1.1, 1.9]}, "seebeck_mass_in_electron_masses": {"300 K": [0.64, 0.66, 0.78, 0.65], "600 K": [0.78, 0.79, 0.85, 0.81], "900 K": [0.86, 0.87, 0.89, 0.9]}, "highest_power_factor_over_relaxation_time_1e10_W_per_m_K2_s": {"300 K": 3.8, "600 K": 10, "900 K": 15}, "doping_at_that_power_factor_per_cm3": {"300 K": 8e+19, "600 K": 2e+20, "900 K": 2e+20}, "seebeck_coefficient_at_that_power_factor_microvolt_per_K": {"300 K": 111, "600 K": 146, "900 K": 166}, "gap_of_these_bands_eV": 2.02}, "ground_state": {"method": "r²SCAN+rVV10", "program": "dft", "energy_above_hull_meV_per_atom": 7, "magnetic_order": "none"}, "notes_on_the_results": {"notes": ["The bands are r²SCAN's, corrected by a fit to HSE06's own levels at 37 k-points. Near the edges the fit misses a point that is left out of it by about 2 meV, on average.", "The bands have a gap of 2.02 eV, against a gap of 1.66 eV in r²SCAN with spin–orbit coupling.", "Within 0.3 eV of their top, the valence bands have maxima at Γ (one valley).", "The sums count the calculated bands' states within 1.2 eV of the band edges, with BoltzTraP2's limit on the Fermi function's argument (fd._FD_XMAX) set to 60. For the second set, our script finds the mean squared velocity at each energy in bins of 0.005 meV, on up to eight randomly shifted k-meshes.", "BoltzTraP2 interpolated the bands from 1,780 k-points that symmetry leaves distinct, and misses further points near the edges by about 1 meV. The crystal's lattice planes lie up to 8.9 Å apart, so each k-point near a band edge was put on a line of 12 across the zone, at right angles to those planes. As a check, the sums were repeated with lines of half as many, and with a Fourier series that is smoother from one line to the next, each time with other random shifts. That changes the given tables of Seebeck coefficients and conductivities by 1% or less, with a coefficient's size taken as at least 86 μV/K and at most 500.", "The undoped values hang on the gap, and the coefficient above all on the assumption that electrons and holes have the same relaxation time. At 900 K the two sets disagree even in its sign, so the bands alone don't settle it. At 900 K they hold only for a perfect crystal, since a real one's defects can outnumber so few carriers. At 300 and 600 K so few carriers cross the gap that they aren't given."]}, "run_times": {"this_property": ["r²SCAN single point (14 atoms, 24 k-points): 20 s on 4 vCPUs (AMD EPYC).", "r²SCAN single point (14 atoms, 90 k-points): 22 s on 16 vCPUs (AMD EPYC).", "r²SCAN single point with band energies (14 atoms, 24 k-points, bands at 106 k-points): 42 s on 16 vCPUs (AMD EPYC).", "r²SCAN single point with band energies (14 atoms, 24 k-points, bands at 16 k-points): 32 s on 4 vCPUs (AMD EPYC).", "r²SCAN+SOC single point with band energies, 10 runs (14 atoms, 24 k-points): from 29 s (bands at 19 k-points) to 2.8 min (bands at 68 k-points) on 16 vCPUs, summing to 18 min.", "Gaussian-process model of a hybrid's correction to the bands, 3 runs: 5 to 6 s each on 4 vCPUs (AMD EPYC), summing to 17 s.", "HSE06+SOC single point with band energies, 4 runs (14 atoms, 12 k-points, light settings): from 3.4 min (bands at 6 k-points) to 4.5 min (bands at 9 k-points) on 32 vCPUs (Intel Xeon), summing to 16 min.", "r²SCAN+SOC single point with band energies, 16 runs (14 atoms, 24 k-points): from 1.8 min to 12 min (both of those: bands at 82 k-points) on 16 vCPUs (Intel Xeon), summing to 63 min.", "BoltzTraP2, band interpolation and Boltzmann transport, 3 runs (14 atoms, 20 bands): from 17 s to 26 s (both of those: 1,780 irreducible k-points) on 4 vCPUs (AMD EPYC), summing to 64 s.", "BoltzTraP2, band interpolation and search for valleys (14 atoms, 20 bands, 479 irreducible k-points): 6 s on 4 vCPUs (AMD EPYC).", "Together these used 30 vCPU-hours."]}}